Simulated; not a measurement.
{"material": "amorphous Dy₂O₃ on 4H-SiC", "family": "amorphous insulators on GaN and silicon carbide", "design": {"channel": "4H-SiC", "host": "Dy", "guest": null, "share": 0.3, "nitrogen": 0}, "what": "one cell of amorphous Dy₂O₃", "formula": "Dy38O57", "method": "Quenched from the melt with the learned potential PET-MAD, which also gave the vibrations, and relaxed with its cell in r²SCAN (our DFT code). The gap with vibrations is from one snapshot, so its difference from the gap at rest is noisy. A gap is at Γ. It passes over one filled level for every 20 anions, and up to as many empty ones that are spread over fewer than ten atoms. The optical permittivity is from r²SCAN in VASP.", "check_against_measurements": {"summary": "Barriers for holes were compared with 18 photoemission values from three groups, mostly of simple oxides on GaN. A change of insulator within one group's values was 0.63 eV off, against 1.03 eV for predicting no change, but among the metal oxides alone it was hardly better than predicting no change. Barriers for electrons failed the same check (1.6 eV off, no better than no change), and oxynitrides, the interface's own dipole and the other properties are unchecked.", "properties": {"barrier for holes": {"bar": "missed, with an error in a change of 0.63 eV, where 0.5 was allowed and predicting no change gives 1.03", "least_change_taken_as_resolved": "0.65 eV"}}, "failed": {"barrier for electrons": "an error in a change of 1.63 eV, against a bar of 0.50 and 1.60 for predicting no change"}}, "known_limit": "Against 12 measured cases on GaN and SiC, ten of this method's conduction edges were within about 0.8 eV, as often high as low. MgO's was about 3 eV too low, and that of an oxide of Al and Ti 1.5 eV too high. So a change in the barrier for electrons between insulators was no better than predicting none. Where our DFT code holds a lanthanide's 4f shell in the core, it uses pslibrary's PAW files with an added f projector. That projector was set by agreement with VASP, so a repeat in VASP isn't wholly independent.", "caveats": ["The learned potential treated Dy as Y. DFT has Dy with its 4f shell in the core, so the edges leave out any 4f levels.", "By our own rule, a cell is partly crystallised if its cations' strongest Bragg peak is over half a perfect crystal's. Glassy ones have 0.15 to 0.4 of it, and some lie between.", "The hybrid's gaps of these glasses can miss those of real films by about 2 eV either way. Silica's is 9.9 eV against a measured 8.9 (Afanas'ev and Stesmans, 2000), and MgO's barriers on GaN are 2.3 eV for holes and 0.1 for electrons, against a measured 1.2 and 2.8 (Supardan and colleagues, 2019)."], "quench_ps": 13.8, "partly_crystallised": false, "density_g_cm3": 7.922, "optical_permittivity_zz": 3.645, "gap_ev": {"r2scan": 3.914, "hse06": 4.908, "dielectric_dependent_pbe0": 5.859, "dielectric_dependent_pbe0_with_vibrations": 5.538}, "cations": {"Dy": {"anions_around": 6.105, "median_bond_angstrom": 2.274}}, "largest_force_left_ev_angstrom": 0.025, "structure_from_learned_potential": {"lattice_angstrom": [[11.484, 0.0, 0.0], [0.0, 11.484, 0.0], [0.0, 0.0, 11.484]], "sites_fractional": [["O", 0.0684, 0.0138, 0.3665], ["Dy", 0.9092, 0.2326, 0.74], ["Dy", 0.3775, 0.3074, 0.7279], ["O", 0.4632, 0.1193, 0.1217], ["Dy", 0.6127, 0.6044, 0.1148], ["Dy", 0.605, 0.1966, 0.2164], ["O", 0.7897, 0.7403, 0.6723], ["O", 0.517, 0.5564, 0.2754], ["O", 0.2986, 0.9255, 0.0335], ["O", 0.3094, 0.8164, 0.2942], ["Dy", 0.8833, 0.1744, 0.0348], ["O", 0.0556, 0.1982, 0.6245], ["Dy", 0.1978, 0.7102, 0.1892], ["O", 0.0761, 0.766, 0.3546], ["Dy", 0.6654, 0.7051, 0.8138], ["Dy", 0.1351, 0.1574, 0.2557], ["Dy", 0.2014, 0.0845, 0.6815], ["O", 0.7862, 0.5989, 0.0354], ["Dy", 0.4266, 0.6864, 0.3831], ["O", 0.5684, 0.7317, 0.9836], ["Dy", 0.8566, 0.5622, 0.6333], ["Dy", 0.9166, 0.7476, 0.0024], ["O", 0.2888, 0.0584, 0.3189], ["O", 0.5307, 0.8225, 0.474], ["O", 0.0275, 0.8609, 0.8629], ["O", 0.5143, 0.2234, 0.8476], ["O", 0.8242, 0.2366, 0.5457], ["O", 0.5803, 0.078, 0.3738], ["Dy", 0.1267, 0.6252, 0.4787], ["O", 0.8028, 0.8288, 0.167], ["Dy", 0.2093, 0.908, 0.4315], ["O", 0.9992, 0.4823, 0.4818], ["O", 0.3331, 0.6676, 0.061], ["O", 0.772, 0.2682, 0.8827], ["O", 0.3227, 0.0128, 0.5479], ["O", 0.2673, 0.3991, 0.0817], ["O", 0.2648, 0.6627, 0.8178], ["O", 0.2527, 0.5792, 0.3257], ["Dy", 0.9537, 0.8965, 0.2641], ["Dy", 0.3924, 0.9609, 0.198], ["Dy", 0.1086, 0.9819, 0.0017], ["Dy", 0.3925, 0.7988, 0.9193], ["O", 0.5739, 0.0344, 0.6723], ["O", 0.7355, 0.5255, 0.7968], ["O", 0.2973, 0.9261, 0.7805], ["Dy", 0.3859, 0.1805, 0.4354], ["O", 0.2207, 0.4942, 0.6052], ["Dy", 0.6621, 0.9, 0.0537], ["Dy", 0.5828, 0.4285, 0.4269], ["O", 0.0643, 0.9459, 0.6188], ["O", 0.4767, 0.3046, 0.3117], ["O", 0.0085, 0.2406, 0.3818], ["O", 0.0584, 0.8204, 0.1105], ["O", 0.2377, 0.4071, 0.8421], ["O", 0.5366, 0.4611, 0.022], ["Dy", 0.8881, 0.8901, 0.7307], ["Dy", 0.656, 0.8994, 0.3616], ["O", 0.2759, 0.7513, 0.556], ["O", 0.4626, 0.4725, 0.7833], ["O", 0.0366, 0.6681, 0.6527], ["Dy", 0.6612, 0.1399, 0.545], ["O", 0.8089, 0.0641, 0.7115], ["O", 0.207, 0.1399, 0.0698], ["O", 0.7187, 0.3309, 0.29], ["Dy", 0.3537, 0.5119, 0.9567], ["Dy", 0.955, 0.0874, 0.4962], ["Dy", 0.8815, 0.4669, 0.9378], ["O", 0.7488, 0.4863, 0.5005], ["Dy", 0.3422, 0.4248, 0.2496], ["O", 0.0116, 0.5981, 0.9272], ["O", 0.282, 0.2374, 0.5859], ["O", 0.0097, 0.1386, 0.893], ["Dy", 0.1526, 0.2858, 0.9658], ["O", 0.8239, 0.9713, 0.4143], ["Dy", 0.1356, 0.3376, 0.5098], ["O", 0.9558, 0.4224, 0.754], ["Dy", 0.1147, 0.5319, 0.7726], ["O", 0.7782, 0.8514, 0.8955], ["O", 0.4913, 0.7456, 0.745], ["O", 0.7106, 0.0916, 0.0617], ["O", 0.9898, 0.0539, 0.1408], ["Dy", 0.3851, 0.0952, 0.954], ["Dy", 0.159, 0.8044, 0.7258], ["Dy", 0.3816, 0.6025, 0.6627], ["Dy", 0.6517, 0.0874, 0.8396], ["O", 0.9774, 0.3371, 0.0433], ["Dy", 0.45, 0.9003, 0.6339], ["O", 0.466, 0.5518, 0.5084], ["O", 0.5547, 0.8566, 0.2088], ["O", 0.2411, 0.2982, 0.3528], ["O", 0.5307, 0.2751, 0.555], ["Dy", 0.8633, 0.3645, 0.4045], ["O", 0.2684, 0.1804, 0.8303], ["Dy", 0.6142, 0.3908, 0.8672], ["O", 0.5262, 0.965, 0.9195]]}, "structure_after_r2scan": {"lattice_angstrom": [[11.529, 0.22, 0.243], [0.22, 11.523, -0.172], [0.243, -0.172, 11.194]], "sites_fractional": [["O", 0.0707, 0.0167, 0.3699], ["Dy", 0.9069, 0.2459, 0.7429], ["Dy", 0.3948, 0.3009, 0.7193], ["O", 0.5022, 0.0543, 0.0982], ["Dy", 0.5896, 0.6237, 0.1132], ["Dy", 0.6077, 0.1792, 0.198], ["O", 0.7802, 0.7448, 0.6541], ["O", 0.515, 0.5427, 0.2738], ["O", 0.3024, 0.9112, 0.0621], ["O", 0.3083, 0.8121, 0.3066], ["Dy", 0.8935, 0.1745, 0.0268], ["O", 0.0583, 0.2061, 0.6285], ["Dy", 0.1984, 0.7182, 0.1945], ["O", 0.0717, 0.7756, 0.3588], ["Dy", 0.6549, 0.717, 0.8018], ["Dy", 0.1417, 0.1546, 0.2591], ["Dy", 0.1945, 0.0969, 0.7016], ["O", 0.7743, 0.6114, 0.0558], ["Dy", 0.4297, 0.6857, 0.3849], ["O", 0.56, 0.7513, 0.9762], ["Dy", 0.851, 0.5641, 0.6283], ["Dy", 0.9083, 0.7559, 0.009], ["O", 0.2922, 0.0547, 0.3293], ["O", 0.533, 0.8176, 0.4754], ["O", 0.0171, 0.8608, 0.8694], ["O", 0.537, 0.2293, 0.8294], ["O", 0.8256, 0.2463, 0.5581], ["O", 0.5713, 0.0556, 0.3434], ["Dy", 0.1185, 0.6307, 0.4795], ["O", 0.7923, 0.8607, 0.1763], ["Dy", 0.2064, 0.9113, 0.4482], ["O", 0.991, 0.4879, 0.484], ["O", 0.3454, 0.6594, 0.0681], ["O", 0.7837, 0.2954, 0.8973], ["O", 0.3228, 0.0033, 0.5745], ["O", 0.2713, 0.3925, 0.0816], ["O", 0.2546, 0.6674, 0.8277], ["O", 0.247, 0.5821, 0.3241], ["Dy", 0.9548, 0.9119, 0.2663], ["Dy", 0.4081, 0.9432, 0.2191], ["Dy", 0.118, 0.9719, 0.9995], ["Dy", 0.3813, 0.7883, 0.9223], ["O", 0.6048, 0.0354, 0.6328], ["O", 0.7315, 0.5404, 0.7978], ["O", 0.2586, 0.9427, 0.8323], ["Dy", 0.3871, 0.1823, 0.4314], ["O", 0.2084, 0.5037, 0.6029], ["Dy", 0.6524, 0.9092, 0.0482], ["Dy", 0.5801, 0.4205, 0.4203], ["O", 0.071, 0.9502, 0.6191], ["O", 0.4788, 0.2933, 0.2907], ["O", 0.0155, 0.2422, 0.3909], ["O", 0.0548, 0.8219, 0.1116], ["O", 0.228, 0.411, 0.8392], ["O", 0.5316, 0.4684, 0.0155], ["Dy", 0.8923, 0.8778, 0.7247], ["Dy", 0.6666, 0.8848, 0.3586], ["O", 0.2651, 0.746, 0.5583], ["O", 0.4582, 0.471, 0.777], ["O", 0.0251, 0.6868, 0.6637], ["Dy", 0.6765, 0.1459, 0.4988], ["O", 0.8355, 0.0632, 0.7168], ["O", 0.2164, 0.1356, 0.0676], ["O", 0.7182, 0.2706, 0.3268], ["Dy", 0.3495, 0.505, 0.9537], ["Dy", 0.9582, 0.0895, 0.5122], ["Dy", 0.8729, 0.4728, 0.9529], ["O", 0.7407, 0.4868, 0.4926], ["Dy", 0.344, 0.4264, 0.2487], ["O", 0.003, 0.6002, 0.9437], ["O", 0.2802, 0.2371, 0.5886], ["O", 0.0304, 0.1454, 0.8849], ["Dy", 0.1571, 0.2873, 0.9679], ["O", 0.8149, 0.9945, 0.4192], ["Dy", 0.1353, 0.3426, 0.5161], ["O", 0.9512, 0.4344, 0.755], ["Dy", 0.1039, 0.5408, 0.7798], ["O", 0.7722, 0.8479, 0.8907], ["O", 0.4756, 0.7426, 0.7381], ["O", 0.7212, 0.0918, 0.0303], ["O", 0.996, 0.0609, 0.1423], ["Dy", 0.3781, 0.0709, 0.9525], ["Dy", 0.1597, 0.8115, 0.7294], ["Dy", 0.369, 0.5999, 0.6623], ["Dy", 0.6581, 0.082, 0.8173], ["O", 0.9761, 0.3399, 0.051], ["Dy", 0.4724, 0.9106, 0.6412], ["O", 0.457, 0.5428, 0.504], ["O", 0.5575, 0.8097, 0.2187], ["O", 0.2463, 0.2989, 0.3532], ["O", 0.5259, 0.2724, 0.541], ["Dy", 0.8653, 0.3597, 0.405], ["O", 0.2923, 0.1878, 0.8345], ["Dy", 0.6182, 0.399, 0.8585], ["O", 0.5208, 0.958, 0.8594]]}, "run_times": ["r²SCAN and HSE06 on the channel's crystal in our DFT code (8 atoms): 8 s on 16 vCPUs (Intel Xeon).", "melt, quench and vibrations of the glass with PET-MAD, 6 runs (95 atoms): 777 to 1,627 s each on 4 vCPUs (Intel Xeon).", "r²SCAN relaxation of the glass in our DFT code, 6 runs (95 atoms): 201 to 545 s each on 16 vCPUs (AMD EPYC, Intel Xeon).", "levels of the glass in our DFT code, once with HSE06 and twice with dielectric-dependent PBE0, 6 runs (95 atoms): 200 to 329 s each on 16 vCPUs (AMD EPYC).", "melt and quench of the insulator on the channel with PET-MAD, 10 runs (270 atoms): 883 to 2,209 s each on 16 vCPUs (AMD EPYC, Intel Xeon).", "r²SCAN relaxation of the stack in our DFT code, 10 runs (366 atoms): 248 to 1,068 s each on 16 vCPUs (AMD EPYC, Intel Xeon)."]}